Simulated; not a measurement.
{"formula": "La2Pt5Ge", "space_group": "Cm", "property": "Bader charges", "method": {"name": "r²SCAN, with Bader's analysis of the density", "program": "our DFT code", "known_error": "In our tests on over 100 crystals, our DFT code's and VASP's mean charges of an element differed by 0.01 e in the median, and by about 0.3 e at most, in perchlorates, where our DFT code's match a calculation with all the electrons."}, "notes": ["Sites are numbered by element in the order of the structure's list, and are given only where an element's atoms differ by 0.05 e or more.", "A Bader charge is not an oxidation state: in a salt it's usually smaller, and in an alloy it also counts how the atoms share the space.", "Our own script averages the atoms' charges, and gives any maximum of the density on a bond between two like atoms of a non-metal or metalloid to those atoms.", "Electrons between the atoms, as in an electride, count as an atom's unless the density has a maximum there.", "The values leave out spin–orbit coupling."], "values": {"mean_charges_e": {"La": 1.69, "Pt": -0.77, "Ge": 0.47}, "charges_of_unlike_sites_e": {"Pt1": -0.74, "Pt2": -0.81, "Pt3": -0.74}, "mean_basin_volumes_Å3": {"La": 20.4, "Pt": 22.6, "Ge": 15.8}}, "structure": {"cell": {"a": 10.317, "b": 5.655, "c": 6.782, "beta": 120.96}, "sites": [["La", "2a", 0, 0, 0], ["La", "2a", 0.4516, 0, 0.3985], ["Pt", "2a", 0.0135, 0, 0.5325], ["Pt", "4b", 0.2259, 0.2436, 0.9111], ["Pt", "4b", 0.2402, 0.2452, 0.5123], ["Ge", "2a", 0.7488, 0, 0.2181]], "relaxed_in": "r²SCAN", "starting_structure": "a calculated one from the Alexandria database"}, "ground_state": {"method": "r²SCAN", "program": "our DFT code", "energy_above_hull_meV_per_atom": 74, "magnetic_order": "none"}, "run_times": {"this_property": ["Our DFT code, r²SCAN single point with Bader charges (8 atoms, 567 k-points): 19 s on 16 vCPUs (AMD EPYC)."]}}